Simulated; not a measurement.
{"property": "adsorption energy beyond DFT", "adsorbate": "MoO2Cl2", "adsorbate_name": "dichlorodioxomolybdenum", "adsorbate_formula": "Cl2MoO2", "surface": "bare anatase TiO₂(101)", "series": ["Adsorption of compounds of Mo on bare anatase TiO₂(101), changing the ligands", "Adsorption of MoO2Cl2 on bare oxides, changing the oxide", "Adsorption of MoO2Cl2 on bare TiO₂ and SrTiO₃, changing the form and face"], "definition": "The energy of the slab with one adsorbate, less those of the relaxed clean slab and the free adsorbate, so that a negative one means binding. It has no zero-point, thermal or spin–orbit term.", "slab": "The slab was cut from the bulk crystal, with 4 corrugated layers, of which the lowest is held. Its back is bare and relaxed. Its cell has 96 O and 48 Ti, and one adsorbate on one side, which is 0.86 per nm².", "structures": "A value beyond DFT is from single points on r²SCAN+rVV10's lattice and structures, and not at its own minimum. The structure with the adsorbate is the lowest found in which it stays whole, from poses that learned potentials proposed. Its Mo is bonded to 1 O of the surface; 1 of its Cl is bonded to 1 Ti of the surface; 1 of its O is bonded to 1 Ti of the surface.", "methods": {"RPA": "Exact exchange and the RPA's correlation on PBEsol's orbitals, with PAW, cutoffs of 570 eV for the orbitals and 200 eV for the response, and the DFT code's own corrections for that cutoff and for the mesh. It takes the whole slab, without spin, in a cell 26 Å high, with the Γ point, and the free adsorbate in a box. rSE adds renormalised single excitations.", "the functionals": "Plane-wave PAW DFT, with a dipole correction and Gaussian smearing of 0.01 eV, extrapolated to none. r²SCAN+rVV10 relaxed the slabs at a cutoff of 570 eV with the Γ point. rev-vdW-DF2, RPBE-D3, HSE06-D3 and ωB97M-V are self-consistent single points on those structures, at 510 eV (570 for ωB97M-V). D3 is the dftd3 library's, with zero damping for RPBE and Becke–Johnson damping for HSE06. The free adsorbate is in a box, at Γ. The DFT code's cutoffs are the middle of a smooth edge, and its single points have its search for lower electronic states. The slab's runs have no spin, and that with the adsorbate was tested for a magnetic state."}, "known_errors": {"beyond DFT": "This sort of face and adsorbate is unchecked against measurements. Against 13 measured energies of small molecules on bare TiO₂, RPA+rSE erred by 0.23 eV (29%) on average, nearly all by binding too strongly, which missed our marks; RPA erred by 0.06 eV (8%) on average, which met our marks; r²SCAN+rVV10 erred by 0.14 eV (18%) in the same cases. rSE can overshoot in bonds to a metal with an empty d shell. In 76 adsorptions on covalent faces, mostly weak ones (with a median of 0.4 eV), correcting a cluster to CCSD(T) moved RPA+rSE by 0.03 eV (6%) on average, and the RPA alone lay 0.09 eV (17%) from the result. In tests of convergence alone, a finer mesh or a higher response cutoff moved the RPA by 0.01 eV (1%) on average.", "the functionals": "Against 25 measured energies of small molecules on bare MgO, TiO₂ and ZnO, r²SCAN+rVV10 passed our check. It missed them by 0.12 eV on average (20% of their mean), always binding too strongly, and changes between like cases by 0.08 eV (23%). The other methods' errors in the energies were 9% in rev-vdW-DF2, 17% in RPBE-D3, 24% in HSE06-D3 and 19% in ωB97M-V. None of those adsorbates had Cl or Mo, so this case counts as unchecked. In 76 adsorptions of molecules on silicon and, less often, its oxide and nitride, mostly weak ones, the mean differences from our values corrected to CCSD(T) were 8% (0.05 eV) for r²SCAN+rVV10, 10% for rev-vdW-DF2, 12% for ωB97M-V, 15% for RPBE-D3 and 17% for HSE06-D3. In 70 random cases, two searches that were at least as thorough as this one differed by over 0.05 eV in five (by up to 1.2 eV, or about 50%), and in a sixth only one of them found a minimum with the molecule whole. So a lower structure is missed in a few per cent or more. In 25 cases, 1.3 to 2 times the area moved the energy by 0.02 eV on average (1%), and 0.19 at most. In 27 cases on nine crystalline faces, a slab half as thick again moved it by 0.01 eV on average (1%) and 0.08 at most, but on rutile TiO₂(110) the thickness moved it by up to 0.3 eV (12%)."}, "doubts": ["Some of these results are doubtful; see the notes after them."], "adsorption_energy_eV": {"RPA+rSE": -2.16, "RPA": -1.33, "r²SCAN+rVV10": -1.69, "rev-vdW-DF2": -1.33, "RPBE-D3": -1.43, "HSE06-D3": -1.86, "ωB97M-V": -1.61}, "agreement": "All the methods agree on the sign.", "parts_of_RPA+rSE_eV": {"without_correlation": -0.13, "RPA_correlation": -1.2, "single_excitations": -0.83}, "structure": {"about": "In Å, from the slab's nearest atom, with z along the outward normal.", "cell_ang": [[11.325, 0.0, 0.0], [0.0, 10.247, 0.0], [0.0, 0.0, 34.0]], "adsorbate": ["Mo 0.75 0.48 1.69", "O 1.46 1.97 1.10", "O -0.51 0.98 2.65", "Cl 2.35 -0.30 3.08", "Cl -0.03 -2.11 1.70"], "nearest_atoms_of_the_slab": ["O 0.00 0.00 0.00", "Ti 1.65 3.26 -0.64", "Ti -0.22 -1.91 -0.74", "O -0.28 2.83 -0.74", "O 1.65 1.42 -1.60", "O 3.55 2.78 -0.63", "O 1.69 -2.31 -0.77", "O 3.39 -0.20 -0.04", "O 1.65 4.92 0.08", "O -2.14 -2.31 -0.67", "Ti -0.24 1.06 -1.63", "Ti 3.50 0.97 -1.47", "O -0.23 -3.73 -1.36"]}, "notes_on_the_results": {"doubts": ["It counts as whole, but has 1 Mo–Cl bond stretched by over 18%, and so has gone part of the way to a reaction."]}, "run_times": ["the RPA on PBEsol's orbitals, in the DFT code (149 atoms): 72 s on one H200.", "the RPA on PBEsol's orbitals, in the DFT code (144 atoms): 75 s on one H100.", "the RPA on PBEsol's orbitals, for the free adsorbate, in the DFT code (5 atoms): 26 s on one H200."]}